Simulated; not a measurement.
{"material": "amorphous SiO₂/largely crystalline HfO₂ with an oxide layer of 75% Zr and 25% Sn", "family": "dipole layers between amorphous silica and largely crystalline hafnia", "design": {"dopant": "Zr", "codopant": "Sn", "share": 25}, "added_cations_1e14_per_cm2": {"Sn": 1.81, "Zr": 5.44}, "method": "Learned potentials made this structure. NEP89 quenched the two films, and PET-MAD relaxed them, and then, with every mass set to 25 u, melted the middle of the stack at 5000 K, held it at 3200 K for 4.5 ps, cooled it to 1400 K in 9 ps and then to 100 K, and relaxed it. r²SCAN at 500 eV (PAW, Γ point, dipole correction) then relaxed it for up to 12 steps, towards 0.12 eV/Å. Atoms tagged 0 stayed where the potentials put them, and those tagged 2 moved as one body. The undoped stacks' and crystalline oxides' values were calculated beforehand in the DFT code, with the same PAW files. A threshold shift is the vacuum step of a blank, which is the same stack with a layer of HfO₂, less this stack's.", "check_against_measurements": "This method missed its check: for six elements, differences between mean shifts were 0.32 V off, where 0.25 was allowed and predicting no change gives 0.44. That supports a large change's direction, and not its size. The other quantities are unchecked. No measured shift was compared for Sn. No measured shift was compared for Zr.", "limits": "There is no silicon channel, gate metal or fixed charge, and the layer was put at the interface by hand. The potentials have no explicit long-range electrostatics. PET-MAD's energies favour large dipoles more than r²SCAN's do, so it probably exaggerates differences between layers. The slab's free faces can set its gap. The melt's height is fixed by an assumed volume for each oxide, which the added thickness mostly repeats.", "note": "This is one small glass. Its step scatters from glass to glass by 0.6 to 1.2 V, depending on the layer, so only the mean of many is a prediction. A state's shares are as the DFT code divides it among the atoms, and another division would give other shares.", "zero_of_the_shifts": "The blank only adds HfO₂ to HfO₂, which should shift nothing, yet its vacuum step lies 0.26 ± 0.05 V from that of the stack with no layer, for an unknown cause. So the zero of these shifts is unsure by about that much, and those from the blank were mostly more negative than the measured ones. This layer's mean shift is negative from the blank and positive from the stack with no layer, so the calculation doesn't show which way it moves a threshold.", "threshold_shift_of_all_cells_V": {"mean": -0.15, "standard_error": 0.069, "cells": 124, "mean_from_the_stack_with_no_layer": 0.107}, "r2SCAN": {"vacuum_step_hafnia_less_silica_eV": -1.682, "slab_gap_eV": 4.008, "highest_filled_state_shares": {"O": 0.93, "Si": 0.01, "Hf": 0.01, "Zr": 0.04, "Sn": 0.01}, "lowest_empty_state_shares": {"O": 0.55, "Si": 0.02, "Hf": 0.13, "Zr": 0.06, "Sn": 0.24}, "threshold_shift_V": 0.267, "largest_force_left_eV_per_angstrom": 0.106, "dopants": {"Sn": {"effective_coordination_number": 5.01, "oxygen_bond_angstrom": 2.022, "share_of_its_oxygens_on_Si": 0.36, "share_of_its_oxygens_on_Hf": 0.64}, "Zr": {"effective_coordination_number": 5.45, "oxygen_bond_angstrom": 2.088, "share_of_its_oxygens_on_Si": 0.33, "share_of_its_oxygens_on_Hf": 0.6}}, "Si_O_Si_bridges": 41, "oxygens_on_one_Si": 14, "O_O_bonds": 0}, "structure_from_the_learned_potentials": {"cell_angstrom": [10.5, 10.5, 29.0], "elements": "O O O O O Si Si O Si Si Si O Si Si O O O Si O Si Si O O Si Si Si O O O O O Si O O O O O O O O Si O O O Si O O O O O O O O Si O O O Si Si O Si Si Si O Si O Si O O O O O Hf O O O Hf O Hf O O O O O O O Hf O O O Hf Hf O O O O Hf O O O O O O Hf Hf O Hf O Hf O O Hf O O Hf Hf O O Hf O Hf O Hf O Hf O Hf O O Hf O Hf O O Hf O O O O O O O Hf Hf O O O O Zr Zr O O O O O O Sn O Zr Zr Zr O O O O Zr O Sn", "tags": "101011000000111100101101001100010011001110100001010111001011010010110110211222221212112212212221212111111112222111222112211211122212121221211211111111111111111111111111", "positions_angstrom": [[9.379, 7.521, 10.362], [6.463, 9.793, 5.18], [8.446, 5.965, 12.337], [7.145, 3.904, 5.561], [1.494, 5.614, 19.823], [9.388, 0.868, 8.974], [5.062, 9.721, 6.018], [4.737, 3.018, 6.104], [2.286, 0.317, 6.098], [1.471, 7.931, 7.367], [6.609, 5.971, 8.453], [3.157, 4.156, 7.834], [0.166, 4.196, 16.071], [8.536, 6.161, 10.757], [1.12, 8.209, 8.977], [5.227, 5.947, 16.523], [5.326, 6.929, 8.079], [5.747, 4.28, 6.296], [1.306, 6.901, 11.123], [3.699, 2.698, 7.294], [0.408, 8.113, 10.493], [2.376, 2.536, 9.835], [3.79, 0.089, 5.462], [4.055, 0.802, 12.394], [8.681, 3.822, 6.129], [6.807, 9.943, 8.447], [10.182, 10.413, 9.986], [3.798, 7.746, 10.462], [4.597, 8.189, 5.908], [6.177, 4.528, 7.847], [0.676, 4.201, 8.473], [3.738, 1.565, 9.844], [8.748, 3.639, 7.749], [8.982, 10.395, 5.241], [9.86, 2.296, 12.319], [7.03, 6.115, 10.023], [1.889, 9.407, 6.809], [8.011, 6.479, 7.733], [9.739, 2.31, 9.653], [7.753, 0.642, 9.0], [2.177, 4.056, 9.12], [4.516, 2.015, 8.513], [4.976, 4.722, 14.146], [9.978, 0.842, 7.457], [9.97, 1.032, 5.841], [5.452, 10.163, 7.557], [8.366, 7.775, 5.418], [10.122, 5.711, 16.382], [2.732, 6.909, 7.114], [0.584, 9.141, 11.826], [0.962, 0.732, 5.234], [5.096, 7.397, 13.808], [4.541, 9.727, 12.026], [2.842, 6.502, 11.02], [9.45, 2.54, 5.482], [2.49, 1.681, 6.971], [6.066, 7.596, 18.363], [7.912, 9.303, 5.759], [4.497, 9.218, 10.428], [6.013, 9.28, 9.773], [9.066, 6.73, 6.473], [4.152, 6.06, 13.84], [4.341, 6.862, 6.769], [4.889, 5.607, 5.864], [3.899, 6.912, 16.47], [9.337, 5.275, 5.791], [9.705, 3.794, 9.028], [3.532, 10.417, 9.78], [0.046, 7.358, 6.803], [2.805, 5.184, 10.072], [9.278, 4.866, 10.112], [7.828, 9.237, 7.393], [9.568, 9.327, 22.28], [9.275, 6.022, 19.99], [9.192, 0.58, 18.118], [0.181, 0.577, 22.0], [6.9, 7.577, 23.371], [5.748, 2.327, 23.81], [4.309, 2.325, 22.291], [2.94, 9.319, 23.753], [9.275, 9.346, 20.123], [0.496, 5.828, 23.816], [0.534, 7.018, 13.897], [5.749, 5.83, 23.81], [3.378, 6.728, 17.994], [9.293, 2.247, 20.135], [6.9, 4.078, 23.376], [2.939, 5.822, 23.764], [4.006, 0.652, 18.151], [0.182, 4.076, 22.004], [9.565, 2.328, 22.283], [2.473, 7.518, 19.706], [2.903, 0.576, 21.805], [5.429, 4.075, 21.994], [2.94, 2.318, 23.769], [8.354, 0.588, 15.194], [9.567, 5.828, 22.279], [6.67, 9.45, 19.923], [0.496, 2.325, 23.82], [2.464, 0.988, 12.335], [1.498, 9.334, 19.933], [3.133, 6.402, 15.138], [6.204, 9.772, 15.658], [5.291, 9.484, 18.283], [0.04, 5.743, 18.399], [3.982, 9.159, 19.864], [8.44, 9.213, 16.001], [5.43, 7.574, 21.985], [4.311, 5.823, 22.29], [2.906, 7.563, 21.804], [8.187, 2.331, 23.748], [6.3, 4.388, 15.576], [6.601, 4.159, 17.956], [7.412, 2.846, 14.463], [1.648, 7.573, 23.389], [1.647, 4.072, 23.396], [8.156, 4.077, 21.791], [1.238, 0.545, 18.108], [5.304, 2.308, 18.375], [8.156, 0.581, 21.791], [6.897, 0.578, 23.374], [6.749, 2.367, 19.836], [2.625, 0.569, 19.629], [8.187, 9.328, 23.741], [5.305, 5.692, 18.607], [2.612, 9.282, 14.313], [7.888, 0.596, 19.674], [2.904, 4.065, 21.812], [0.497, 9.325, 23.817], [4.313, 9.324, 22.282], [8.722, 8.129, 14.479], [1.649, 0.573, 23.392], [4.063, 3.988, 18.276], [0.184, 7.578, 21.995], [7.901, 4.07, 19.684], [5.749, 9.327, 23.803], [8.188, 5.831, 23.743], [9.339, 4.017, 18.346], [8.158, 7.575, 21.788], [4.019, 5.829, 20.222], [6.79, 5.78, 19.984], [5.427, 0.577, 21.989], [2.738, 4.011, 19.74], [0.023, 9.406, 18.387], [10.149, 2.616, 16.23], [0.892, 7.569, 18.306], [0.016, 0.371, 13.721], [4.204, 8.515, 16.467], [9.449, 2.153, 14.216], [0.507, 0.767, 11.756], [3.366, 5.984, 12.451], [10.452, 9.322, 16.186], [5.461, 2.498, 16.291], [8.65, 8.266, 17.861], [4.621, 1.78, 11.214], [1.511, 2.426, 19.713], [9.303, 6.145, 14.13], [1.199, 4.122, 17.422], [7.739, 7.695, 19.662], [0.672, 8.928, 14.181], [10.47, 2.211, 18.324], [4.038, 2.27, 20.168], [6.537, 0.583, 18.03], [10.393, 4.189, 14.431], [7.77, 5.49, 15.147], [4.537, 9.142, 14.454], [4.823, 0.82, 13.853], [6.434, 1.22, 15.162]]}, "structure_after_r2SCAN": {"cell_angstrom": [10.5, 10.5, 29.0], "elements": "O O O O O Si Si O Si Si Si O Si Si O O O Si O Si Si O O Si Si Si O O O O O Si O O O O O O O O Si O O O Si O O O O O O O O Si O O O Si Si O Si Si Si O Si O Si O O O O O Hf O O O Hf O Hf O O O O O O O Hf O O O Hf Hf O O O O Hf O O O O O O Hf Hf O Hf O Hf O O Hf O O Hf Hf O O Hf O Hf O Hf O Hf O Hf O O Hf O Hf O O Hf O O O O O O O Hf Hf O O O O Zr Zr O O O O O O Sn O Zr Zr Zr O O O O Zr O Sn", "tags": "101011000000111100101101001100010011001110100001010111001011010010110110211222221212112212212221212111111112222111222112211211122212121221211211111111111111111111111111", "positions_angstrom": [[9.338, 7.507, 10.345], [6.463, 9.793, 5.18], [8.408, 5.891, 12.295], [7.145, 3.904, 5.561], [1.336, 5.5, 19.631], [9.363, 0.87, 8.956], [5.062, 9.721, 6.018], [4.737, 3.018, 6.104], [2.286, 0.317, 6.098], [1.471, 7.931, 7.367], [6.609, 5.971, 8.453], [3.157, 4.156, 7.834], [0.131, 4.057, 15.91], [8.511, 6.136, 10.73], [1.104, 8.22, 8.962], [5.13, 5.856, 16.351], [5.326, 6.929, 8.079], [5.747, 4.28, 6.296], [1.265, 6.856, 11.061], [3.699, 2.698, 7.294], [0.372, 8.077, 10.452], [2.371, 2.528, 9.822], [3.79, 0.089, 5.462], [4.02, 0.768, 12.357], [8.681, 3.822, 6.129], [6.807, 9.943, 8.447], [10.121, 10.381, 9.959], [3.754, 7.748, 10.384], [4.597, 8.189, 5.908], [6.177, 4.528, 7.847], [0.676, 4.201, 8.473], [3.727, 1.555, 9.828], [8.748, 3.639, 7.749], [8.982, 10.395, 5.241], [9.782, 2.223, 12.207], [7.007, 6.102, 10.019], [1.889, 9.407, 6.809], [8.011, 6.479, 7.733], [9.753, 2.298, 9.625], [7.729, 0.666, 8.982], [2.171, 4.042, 9.102], [4.516, 2.015, 8.513], [4.95, 4.632, 13.971], [9.978, 0.842, 7.457], [9.97, 1.032, 5.841], [5.452, 10.163, 7.557], [8.366, 7.775, 5.418], [10.099, 5.587, 16.183], [2.732, 6.909, 7.114], [0.57, 9.101, 11.775], [0.962, 0.732, 5.234], [5.08, 7.321, 13.709], [4.503, 9.691, 11.978], [2.809, 6.5, 10.933], [9.45, 2.54, 5.482], [2.49, 1.681, 6.971], [5.922, 7.481, 18.191], [7.912, 9.303, 5.759], [4.477, 9.202, 10.376], [6.011, 9.269, 9.765], [9.066, 6.73, 6.473], [4.136, 5.982, 13.706], [4.341, 6.862, 6.769], [4.889, 5.607, 5.864], [3.788, 6.799, 16.297], [9.337, 5.275, 5.791], [9.709, 3.785, 9.018], [3.523, 10.41, 9.739], [0.046, 7.358, 6.803], [2.806, 5.187, 10.006], [9.272, 4.858, 10.087], [7.828, 9.237, 7.393], [9.401, 9.203, 22.063], [9.119, 5.906, 19.787], [9.057, 0.452, 17.906], [0.014, 0.453, 21.784], [6.732, 7.452, 23.154], [5.581, 2.203, 23.594], [4.142, 2.201, 22.074], [2.773, 9.194, 23.536], [9.117, 9.225, 19.913], [0.329, 5.703, 23.599], [0.483, 6.936, 13.815], [5.582, 5.706, 23.594], [3.232, 6.588, 17.796], [9.141, 2.129, 19.921], [6.733, 3.953, 23.159], [2.772, 5.698, 23.547], [3.883, 0.536, 17.949], [0.014, 3.951, 21.787], [9.398, 2.203, 22.066], [2.338, 7.407, 19.499], [2.736, 0.451, 21.588], [5.261, 3.951, 21.778], [2.773, 2.193, 23.552], [8.239, 0.42, 14.965], [9.4, 5.703, 22.062], [6.524, 9.36, 19.685], [0.329, 2.2, 23.603], [2.435, 0.96, 12.29], [1.352, 9.222, 19.74], [3.058, 6.283, 14.956], [6.102, 9.634, 15.613], [5.176, 9.383, 18.046], [-0.1, 5.65, 18.222], [3.835, 9.032, 19.626], [8.324, 9.057, 15.831], [5.263, 7.449, 21.768], [4.144, 5.699, 22.073], [2.739, 7.439, 21.588], [8.02, 2.207, 23.531], [6.225, 4.279, 15.439], [6.479, 4.052, 17.766], [7.324, 2.719, 14.389], [1.481, 7.448, 23.173], [1.48, 3.948, 23.179], [7.989, 3.953, 21.574], [1.107, 0.427, 17.906], [5.15, 2.206, 18.201], [7.989, 0.457, 21.574], [6.73, 0.454, 23.157], [6.6, 2.262, 19.649], [2.487, 0.443, 19.415], [8.02, 9.204, 23.524], [5.17, 5.578, 18.427], [2.553, 9.171, 14.18], [7.744, 0.493, 19.46], [2.737, 3.941, 21.595], [0.33, 9.201, 23.601], [4.146, 9.199, 22.065], [8.622, 7.982, 14.328], [1.482, 0.449, 23.175], [3.933, 3.882, 18.075], [0.017, 7.454, 21.779], [7.762, 3.961, 19.47], [5.581, 9.203, 23.587], [8.021, 5.707, 23.526], [9.218, 3.91, 18.141], [7.991, 7.451, 21.572], [3.859, 5.706, 20.012], [6.64, 5.657, 19.806], [5.259, 0.453, 21.772], [2.571, 3.899, 19.509], [-0.103, 9.286, 18.196], [10.059, 2.497, 16.074], [0.773, 7.456, 18.101], [-0.029, 0.32, 13.63], [4.074, 8.402, 16.314], [9.344, 2.047, 14.084], [0.484, 0.739, 11.68], [3.344, 5.956, 12.334], [10.333, 9.214, 16.024], [5.312, 2.408, 16.127], [8.538, 8.084, 17.667], [4.611, 1.749, 11.197], [1.361, 2.294, 19.533], [9.279, 6.014, 14.064], [1.12, 3.987, 17.282], [7.587, 7.579, 19.461], [0.615, 8.843, 14.046], [10.338, 2.085, 18.147], [3.876, 2.156, 19.953], [6.42, 0.518, 17.803], [10.385, 4.049, 14.275], [7.734, 5.342, 15.061], [4.472, 9.062, 14.318], [4.776, 0.743, 13.816], [6.364, 1.099, 15.125]]}, "run_times": ["melt and quench of 2 cells with the learned potential PET-MAD, 64 runs (168 atoms): 4,384 to 7,392 s each on 4 vCPUs (AMD EPYC).", "r²SCAN relaxation, 128 runs (168 atoms): 112 to 1,447 s each on 16 vCPUs (AMD EPYC, Intel Xeon).", "HSE06 single point, 4 runs (168 atoms): 461 to 690 s each on 16 vCPUs (AMD EPYC, Intel Xeon)."]}